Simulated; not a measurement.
{"step": "CHCHNH* → CHCHN* + H*", "face": "CoSi₂(110)", "about": "Part of a network of reactions for the thermal atomic layer deposition of CoSi2 on itself. The slab was cut from the crystal at rev-vdW-DF2's lattice (a = 5.349 Å), and is 7.6 Å thick, with its lowest 60% of atoms held and Co and Si outermost. In rev-vdW-DF2 its surface energy is 16% above that of the lowest face that was tried, (111), at chemical potentials midway between those of the film's equilibria with its two neighbouring solids. In rev-vdW-DF2's tests of this slab with Cl, CO and an adatom, a finer k-mesh than the energies' moved an energy of adsorption by up to 0.03 eV (1.8%), a wider cell (where the site was the same) by 0.02 eV (1.3%), and more held layers by 0.03 eV (1.8%), where the percentages are of those energies' mean size.", "method": "Plane-wave PAW DFT in our DFT code. rev-vdW-DF2 made the structures and vibrations, from starts that learned potentials proposed, and r²SCAN+rVV10, optB88-vdW and RPBE are single points on those structures. optB88-vdW is close kin to rev-vdW-DF2, so their agreement shows little, and RPBE has no dispersion, so it binds large fragments too weakly. A star marks what is adsorbed. Each fragment is alone in its cell on a clean face, where a film that grows is crowded and rough. Energies are electronic, with no zero-point energy unless they say so. The slab is Co30Si60, with its lowest 54 atoms held, in a cell of 1.21 nm² by 25 Å, with a dipole correction. Its k-mesh is 2×2 shifted for structures and 3×3 shifted for energies, which are extrapolated from a Gaussian smearing of 0.2 eV. Each energy had a search for lower electronic states. rev-vdW-DF2's also tested for a magnet, and the other methods have spin only where it found one. Wavenumbers are with the slab held still, so by the reduced mass the stretch of a bond to one of its atoms is too low, by up to about half where that atom is much the lighter. Reactants and products are each at their lowest found, and apart, from runs that aren't among those timed here. Atoms count as bonded within 1.22 times the sum of their covalent radii plus 0.1 Å, and hollows of different stacking aren't told apart.", "search": "The learned potential PET-MAD began 18 scans and 40 guesses with the bonds half made, and refined the lowest, which it also tried at 24 other places. Another learned potential climbed from 32 copies of the lowest tops. DFT tried 3 of the lowest paths, and a lower one may exist. Moves between sites and conformers are taken to be faster than the step. One calculator jumped between all these structures, which is the likely cause of any warning on its trajectory's energy.", "known_errors": ["Against 15 barriers of small molecules on Ru, Rh, Ir and NiAl, derived from measurements (three are those of functionals that match molecular beams, one of them RPBE), the mean absolute error was 0.41 eV (46% of the mean size) in rev-vdW-DF2, 0.50 (55%) in r²SCAN+rVV10, 0.35 (39%) in optB88-vdW and 0.16 (18%) in RPBE. On average rev-vdW-DF2 put the 7 from the gas 0.56 eV (77%) too low, the 5 splittings on the surface 0.29 eV (31%) too low and the 3 recombinations 0.28 eV (22%) too high. In rev-vdW-DF2, 29 differences between them of over 0.2 eV (0.87 on average) were 58% off, and 86% had the right sign. So rev-vdW-DF2 missed our pass mark (0.2 eV and 25%, with differences under 50% off and 85% right in sign). RPBE met it. Trends between faces are barely tested. No measured case had a halogen, a precursor or a large ligand, or was on Mo or a silicide.", "A random 162 steps were searched again on PET-MAD alone, about three times as hard and from another seed. In rev-vdW-DF2 its top was over 0.1 eV lower (about 14% of a typical barrier) in 24, and that much higher in 11. Only 10 of the lower ones were converged saddles that lead to the products, and those were at most 0.5 eV lower.", "As a test of the program alone, VASP made r²SCAN+rVV10 single points on the same structures for 1099 steps of smaller fragments without spin. Its barriers differed from our DFT code's by a mean 0.004 eV (0.6% of their mean size), and by at most 0.03."], "outcome": "The top is a saddle that was converged on DFT's forces, with a negative curvature along its mode. DFT relaxations from its two sides gave the structures before and after it. Those could stop at 0.05 eV/Å, so either may be a shelf and no true minimum.", "top_above_the_reactants_eV": {"rev-vdW-DF2": 1.43, "r²SCAN+rVV10": 1.48, "optB88-vdW": 1.47, "RPBE": 1.43, "range": "0.05 eV, 3% of their mean size (0.05 eV without RPBE)"}, "reaction_energy_eV": {"rev-vdW-DF2": 0.26, "r²SCAN+rVV10": 0.31, "optB88-vdW": 0.24, "RPBE": 0.35, "range": "0.11 eV, 38% of their mean size (0.07 eV without RPBE)", "signs": "agree"}, "rates": {"about": "By transition-state theory, at kT/h over the highest in free energy of the top and the two sides, with no tunnelling, diffusion or count of equivalent paths. Where two fragments meet, a constant is per site, and is to be multiplied by both coverages. The adsorbate's atoms vibrate harmonically on a rigid slab, with imaginary modes and those under 50 cm⁻¹ raised to that, which understates the entropy of what is loosely bound.", "°C": [200, 300, 400], "forward": {"rev-vdW-DF2_zero_point_change_to_the_top_eV": -0.21, "rev-vdW-DF2_prefactor_over_the_top_at_300_°C_per_s": "8.7e+12", "log10_rate_constant_per_s": {"rev-vdW-DF2": [-0.1, 2.2, 3.9], "r²SCAN+rVV10": [-0.6, 1.8, 3.5], "optB88-vdW": [-0.5, 1.9, 3.6], "RPBE": [-0.1, 2.2, 3.9], "range": [0.5, 0.4, 0.4], "range_without_RPBE": [0.5, 0.4, 0.4]}}, "backward": {"rev-vdW-DF2_zero_point_change_to_the_top_eV": -0.05, "rev-vdW-DF2_prefactor_over_the_top_at_300_°C_per_s": "7.5e+12", "log10_rate_constant_per_s": {"rev-vdW-DF2": [0.9, 3.1, 4.6], "r²SCAN+rVV10": [1.0, 3.1, 4.6], "optB88-vdW": [0.3, 2.5, 4.1], "RPBE": [1.8, 3.8, 5.2], "range": [1.5, 1.3, 1.1], "range_without_RPBE": [0.7, 0.6, 0.5]}}}, "in_rev-vdW-DF2": {"apart": {"CHCHNH*": "C to 1 Co and 1 Si; C to 1 Co; N to 1 Co and 1 Si", "CHCHN*": "C to 1 Co and 1 Si; N to 2 Si", "H*": "H to 1 Co and 1 Si"}, "along_the_path": {"before": {"eV_against_the_top_on_the_structures_mesh": -1.41, "parting_N5–H6_Å": 1.03, "bonded": "C to 1 Co and 1 Si; C to 1 Co; N to 1 Co and 1 Si"}, "top": {"eV_against_the_top_on_the_structures_mesh": 0.0, "parting_N5–H6_Å": 1.5, "bonded": "C to 1 Co and 1 Si; C to 1 Co; N to 1 Co and 1 Si; H to 1 Co and 1 Si"}, "after": {"eV_against_the_top_on_the_structures_mesh": -0.31, "parting_N5–H6_Å": 2.28, "bonded": "C to 1 Co and 1 Si; C to 1 Co; N to 1 Co and 1 Si; H to 1 Co and 1 Si"}}, "at_the_top": {"bonds_to_the_slab_Å": {"C1–Si(s)": [1.87], "C1–Co(s)": [2.09], "C3–Co(s)": [2.05], "N5–Si(s)": [1.78], "N5–Co(s)": [2.05], "H6–Co(s)": [1.76], "H6–Si(s)": [1.79]}, "own_bonds_Å": {"C1–H2": 1.09, "C1–C3": 1.41, "C3–H4": 1.1, "C3–N5": 1.39}, "bader_charge_e": -1.77, "bader_charges_e": {"C1": -0.79, "H2": 0.06, "C3": 0.32, "H4": 0.07, "N5": -1.38, "H6": -0.05}, "work_function_eV": {"clean": 5.09, "with_it": 4.73}, "d_band_centre_of_the_bonded_atoms_when_clean_eV": -1.17, "largest_move_of_a_slab_atom_Å": 0.28, "wavenumbers_cm-1": "1129i 216 276 379 458 482 538 704 805 844 909 989 1013 1187 1248 1348 3026 3057", "structure_Å": "C1 0.00 0.00 1.51; H2 0.70 0.66 2.04; C3 -1.28 -0.15 2.08; H4 -1.56 0.37 3.00; N5 -2.32 -0.81 1.42; H6 -3.08 0.40 0.95; Co(s) -1.50 0.62 0.20; Si(s) 0.44 -0.98 -0.01; Si(s) -1.98 -1.87 0.02; Si(s) -3.52 1.87 0.02"}}, "run_times": ["a search for a fragment's poses with the learned potential PET-MAD (96 atoms): 639 s on 16 vCPUs (Intel Xeon).", "a search for a step's saddles with the learned potential PET-MAD (96 atoms): 818 s on 16 vCPUs (AMD EPYC).", "rev-vdW-DF2 search for a saddle and its ends in our DFT code, with the learned potential PET-MAD choosing the steps (96 atoms): 1,010 s on 16 vCPUs (AMD EPYC).", "rev-vdW-DF2 relaxation of a slab in our DFT code (90 atoms): 25 s on 16 vCPUs (AMD EPYC).", "rev-vdW-DF2 single point on a slab in our DFT code, with a search for lower electronic states, 3 runs (90 to 96 atoms): 59 to 470 s each on 16 vCPUs (AMD EPYC, Intel Xeon).", "r²SCAN+rVV10 single point on a slab in our DFT code, with a search for lower electronic states, 2 runs (90 to 96 atoms): 132 to 308 s each on 16 vCPUs (AMD EPYC, Intel Xeon).", "optB88-vdW single point on a slab in our DFT code, with a search for lower electronic states, 2 runs (90 to 96 atoms): 82 to 154 s each on 16 vCPUs (Intel Xeon).", "RPBE single point on a slab in our DFT code, with a search for lower electronic states, 2 runs (90 to 96 atoms): 38 to 53 s each on 16 vCPUs (AMD EPYC, Intel Xeon).", "searches for saddles and their ends with a learned potential, and not DFT (96 atoms): 16 s on one shared H100.", "rev-vdW-DF2 force constants of an adsorbate by finite differences in our DFT code (96 atoms): 753 s on 16 vCPUs (Intel Xeon)."]}